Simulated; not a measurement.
{"formula": "SrCu9Si2", "space_group": "I4_1/amd", "property": "electric field gradients and quadrupole couplings", "method": {"name": "r²SCAN", "program": "dft", "known_error": "In our tests on 74 crystals, 83 quadrupole couplings of various elements lay typically 10% from the measured ones, and within 25% four times in five, though small ones can be far off."}, "notes": ["The gradients are for atoms at rest. Vzz is the tensor's principal value of largest size. A coupling is the size of eQVzz/h, for the isotope's tabulated quadrupole moment Q (Stone, IAEA, INDC(NDS)-0833, 2021). A site's number counts its element's sites in the structure's order."], "caution": "Some of these results are doubtful; see the notes after them.", "values": {"sites": {"Sr": {"Vzz_1e21_V_per_m2": 1.65, "asymmetry": 0.0, "isotope": "87Sr", "quadrupole_coupling_size_MHz": 12.2, "highest_NQR_line_MHz": 2.03}, "Cu1": {"Vzz_1e21_V_per_m2": 2.23, "asymmetry": 0.0, "Vzz_axis": "along c", "isotope": "63Cu", "quadrupole_coupling_size_MHz": 11.9, "highest_NQR_line_MHz": 5.93}, "Cu2": {"Vzz_1e21_V_per_m2": -1.25, "asymmetry": 0.44, "Vzz_axis": "at 30° to its shortest bond (to Si)", "isotope": "63Cu", "quadrupole_coupling_size_MHz": 6.66, "highest_NQR_line_MHz": 3.44}, "Si": {"Vzz_1e21_V_per_m2": 2.98, "asymmetry": 0.22}}}, "structure": {"origin_choice": 2, "cell": {"a": 10.097, "c": 6.437}, "sites": [["Sr", "4a", 0, 0.75, 0.125], ["Cu", "4b", 0, 0.25, 0.375], ["Cu", "32i", 0.1242, 0.0434, 0.1927], ["Si", "8d", 0, 0, 0.5]], "relaxed_in": "r²SCAN", "starting_structure": "a calculated one from the Alexandria database"}, "ground_state": {"method": "r²SCAN", "program": "dft", "energy_above_hull_meV_per_atom": 32, "magnetic_order": "none"}, "notes_on_the_results": {"notes": ["By Löwdin's projections, Cu1's d orbitals hold 9.74 electrons, and dxy + dx²−y² − (dxz + dyz)/2 − dz² is −0.05, with z along the axis of Vzz; Cu2's d orbitals hold 9.75 electrons, and dxy + dx²−y² − (dxz + dyz)/2 − dz² is +0.03, with z along the axis of Vzz. These counts move charge from anions to cations, so they compare only between sites with like neighbours, and to about 0.03 electron. A positive imbalance makes Vzz more positive, but uneven p orbitals, which aren't counted, often outweigh it.", "At Sr and Si, a coarser mesh of k-points may change the gradient by up to a quarter, or by 0.04 × 10²¹ V/m² where it is small."]}, "run_times": {"this_property": ["r²SCAN single point with electric field gradients, 2 runs (24 atoms): 34 s (320 k-points) and 35 s (640 k-points) on 16 vCPUs (Intel Xeon).", "r²SCAN single point (24 atoms, 320 k-points): 32 s on 16 vCPUs (Intel Xeon).", "Together these used 27 vCPU-minutes."]}}